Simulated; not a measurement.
{"formula": "MgIn2O4", "space_group": "P4_122", "property": "infrared spectrum", "method": {"name": "r²SCAN, from the harmonic vibrations at Γ and the Born charges", "program": "dft", "known_error": "In our tests of r²SCAN on 200 measured infrared and Raman lines of 41 crystals, half of the frequencies were within 1.6% and nine in ten within 7%, soft ones worst, but no intensity was compared with a measurement."}, "notes": ["By symmetry, the optical modes are 9A1 + 10B1 + 11B2, seen in Raman spectra alone; 11A2, seen in infrared spectra alone; and 20E, seen in both Raman and infrared spectra.", "Only a few kinds of bond are examined in naming a mode's motion, so it may also stretch others.", "The lines are at their harmonic, transverse frequencies. Stability away from Γ wasn't calculated. Intensities are areas, averaged over directions and for a mole of the formula as it's written. A relative one has the largest as 100, and is null where symmetry forbids the line. Brackets give the direction of the field that is absorbed. Only the main shares of the kinetic energy are given.", "The remaining notes are on the crystal's structure and ground state.", "The gap of an oxide of Zn, Cd, In or tetravalent Sn in r²SCAN is often half the real one."], "caution": "Some of these results are doubtful; see the notes after them.", "structure": {"cell": {"a": 6.278, "c": 8.883}, "sites": [["Mg", "4a", 0, 0.2371, 0], ["In", "4b", 0.5, 0.2374, 0], ["In", "4c", 0.2485, 0.2485, 0.375], ["O", "8d", 0.0137, 0.2434, 0.7644], ["O", "8d", 0.2447, 0.4752, 0.9946]], "relaxed_in": "r²SCAN", "starting_structure": "a calculated one from the Open Quantum Materials Database"}, "values": {"infrared_active_lines": 31, "strongest_line_cm-1": 539, "its_intensity_km_per_mol": 818, "total_intensity_km_per_mol": 4415, "highest_polar_longitudinal_frequency_cm-1": 668, "lines": [{"frequency_cm-1": 87, "symmetry": "B1", "relative_intensity": null, "raman_active": true, "kinetic_energy": "In 92%"}, {"frequency_cm-1": 99, "symmetry": "A1", "relative_intensity": null, "raman_active": true, "kinetic_energy": "In 87%"}, {"frequency_cm-1": 102, "symmetry": "B2", "relative_intensity": null, "raman_active": true, "kinetic_energy": "In 82%"}, {"frequency_cm-1": 104, "symmetry": "A2 (∥ c)", "relative_intensity": 0, "raman_active": false, "kinetic_energy": "In 76%, O 15%"}, {"frequency_cm-1": 117, "symmetry": "E (⊥ c)", "relative_intensity": 0, "raman_active": true, "kinetic_energy": "In 88%"}, {"frequency_cm-1": 125, "symmetry": "A2 (∥ c)", "relative_intensity": 0, "raman_active": false, "kinetic_energy": "In 91%"}, {"frequency_cm-1": 134, "symmetry": "E (⊥ c)", "relative_intensity": 3, "raman_active": true, "kinetic_energy": "In 85%"}, {"frequency_cm-1": 135, "symmetry": "B2", "relative_intensity": null, "raman_active": true, "kinetic_energy": "In 87%"}, {"frequency_cm-1": 141, "symmetry": "E (⊥ c)", "relative_intensity": 0, "raman_active": true, "kinetic_energy": "In 89%"}, {"frequency_cm-1": 143, "symmetry": "B1", "relative_intensity": null, "raman_active": true, "kinetic_energy": "In 90%"}, {"frequency_cm-1": 150, "symmetry": "B1", "relative_intensity": null, "raman_active": true, "kinetic_energy": "In 65%, Mg 21%"}, {"frequency_cm-1": 154, "symmetry": "E (⊥ c)", "relative_intensity": 3, "raman_active": true, "kinetic_energy": "In 88%"}, {"frequency_cm-1": 154, "symmetry": "A2 (∥ c)", "relative_intensity": 2, "raman_active": false, "kinetic_energy": "In 76%, O 15%"}, {"frequency_cm-1": 185, "symmetry": "B2", "relative_intensity": null, "raman_active": true, "kinetic_energy": "In 79%, O 15%"}, {"frequency_cm-1": 190, "symmetry": "E (⊥ c)", "relative_intensity": 0, "raman_active": true, "kinetic_energy": "In 77%"}, {"frequency_cm-1": 199, "symmetry": "A1", "relative_intensity": null, "raman_active": true, "kinetic_energy": "In 92%"}, {"frequency_cm-1": 232, "symmetry": "A2 (∥ c)", "relative_intensity": 9, "raman_active": false, "kinetic_energy": "O 46%, Mg 34%, In 20%"}, {"frequency_cm-1": 246, "symmetry": "E (⊥ c)", "relative_intensity": 5, "raman_active": true, "kinetic_energy": "Mg 56%, O 28%, In 16%"}, {"frequency_cm-1": 270, "symmetry": "B1", "relative_intensity": null, "raman_active": true, "kinetic_energy": "Mg 51%, In 27%, O 22%"}, {"frequency_cm-1": 282, "symmetry": "B2", "relative_intensity": null, "raman_active": true, "kinetic_energy": "Mg 63%, O 31%"}, {"frequency_cm-1": 283, "symmetry": "E (⊥ c)", "relative_intensity": 6, "raman_active": true, "kinetic_energy": "O 96%", "motion": "stretches Mg–O"}, {"frequency_cm-1": 292, "symmetry": "A2 (∥ c)", "relative_intensity": 0, "raman_active": false, "kinetic_energy": "O 94%"}, {"frequency_cm-1": 295, "symmetry": "A1", "relative_intensity": null, "raman_active": true, "kinetic_energy": "O 58%, Mg 37%"}, {"frequency_cm-1": 301, "symmetry": "E (⊥ c)", "relative_intensity": 48, "raman_active": true, "kinetic_energy": "O 76%"}, {"frequency_cm-1": 302, "symmetry": "B2", "relative_intensity": null, "raman_active": true, "kinetic_energy": "O 82%"}, {"frequency_cm-1": 320, "symmetry": "A1", "relative_intensity": null, "raman_active": true, "kinetic_energy": "O 61%, Mg 35%"}, {"frequency_cm-1": 330, "symmetry": "E (⊥ c)", "relative_intensity": 0, "raman_active": true, "kinetic_energy": "Mg 46%, O 38%, In 16%"}, {"frequency_cm-1": 343, "symmetry": "B1", "relative_intensity": null, "raman_active": true, "kinetic_energy": "O 82%, Mg 16%", "motion": "stretches Mg–O"}, {"frequency_cm-1": 348, "symmetry": "A2 (∥ c)", "relative_intensity": 0, "raman_active": false, "kinetic_energy": "Mg 60%, In 25%"}, {"frequency_cm-1": 356, "symmetry": "B2", "relative_intensity": null, "raman_active": true, "kinetic_energy": "O 74%, Mg 23%", "motion": "stretches Mg–O"}, {"frequency_cm-1": 360, "symmetry": "E (⊥ c)", "relative_intensity": 28, "raman_active": true, "kinetic_energy": "Mg 62%, O 28%", "motion": "stretches Mg–O"}, {"frequency_cm-1": 364, "symmetry": "A2 (∥ c)", "relative_intensity": 22, "raman_active": false, "kinetic_energy": "O 86%", "motion": "stretches In–O"}, {"frequency_cm-1": 366, "symmetry": "A1", "relative_intensity": null, "raman_active": true, "kinetic_energy": "O 84%", "motion": "stretches Mg–O and In–O"}, {"frequency_cm-1": 375, "symmetry": "E (⊥ c)", "relative_intensity": 20, "raman_active": true, "kinetic_energy": "O 75%, Mg 20%", "motion": "stretches Mg–O"}, {"frequency_cm-1": 382, "symmetry": "A2 (∥ c)", "relative_intensity": 92, "raman_active": false, "kinetic_energy": "O 61%, Mg 32%", "motion": "stretches Mg–O"}, {"frequency_cm-1": 388, "symmetry": "E (⊥ c)", "relative_intensity": 88, "raman_active": true, "kinetic_energy": "O 69%, Mg 27%", "motion": "stretches Mg–O"}, {"frequency_cm-1": 390, "symmetry": "B2", "relative_intensity": null, "raman_active": true, "kinetic_energy": "O 80%, In 17%", "motion": "stretches In–O"}, {"frequency_cm-1": 402, "symmetry": "A2 (∥ c)", "relative_intensity": 0, "raman_active": false, "kinetic_energy": "O 54%, Mg 42%", "motion": "stretches Mg–O"}, {"frequency_cm-1": 402, "symmetry": "B1", "relative_intensity": null, "raman_active": true, "kinetic_energy": "O 92%", "motion": "stretches In–O"}, {"frequency_cm-1": 420, "symmetry": "E (⊥ c)", "relative_intensity": 41, "raman_active": true, "kinetic_energy": "O 78%, Mg 20%", "motion": "stretches Mg–O and In–O"}, {"frequency_cm-1": 426, "symmetry": "E (⊥ c)", "relative_intensity": 1, "raman_active": true, "kinetic_energy": "O 96%", "motion": "stretches In–O"}, {"frequency_cm-1": 433, "symmetry": "B2", "relative_intensity": null, "raman_active": true, "kinetic_energy": "Mg 88%", "motion": "stretches Mg–O"}, {"frequency_cm-1": 438, "symmetry": "A1", "relative_intensity": null, "raman_active": true, "kinetic_energy": "O 95%", "motion": "stretches Mg–O and In–O"}, {"frequency_cm-1": 444, "symmetry": "B1", "relative_intensity": null, "raman_active": true, "kinetic_energy": "O 93%", "motion": "stretches In–O"}, {"frequency_cm-1": 457, "symmetry": "E (⊥ c)", "relative_intensity": 0, "raman_active": true, "kinetic_energy": "O 94%", "motion": "stretches In–O"}, {"frequency_cm-1": 470, "symmetry": "B2", "relative_intensity": null, "raman_active": true, "kinetic_energy": "O 97%", "motion": "stretches In–O"}, {"frequency_cm-1": 477, "symmetry": "B1", "relative_intensity": null, "raman_active": true, "kinetic_energy": "O 88%", "motion": "stretches Mg–O and In–O"}, {"frequency_cm-1": 481, "symmetry": "E (⊥ c)", "relative_intensity": 9, "raman_active": true, "kinetic_energy": "O 78%, Mg 17%"}, {"frequency_cm-1": 506, "symmetry": "A1", "relative_intensity": null, "raman_active": true, "kinetic_energy": "O 94%", "motion": "stretches In–O"}, {"frequency_cm-1": 523, "symmetry": "A2 (∥ c)", "relative_intensity": 27, "raman_active": false, "kinetic_energy": "O 94%", "motion": "stretches In–O"}, {"frequency_cm-1": 524, "symmetry": "B1", "relative_intensity": null, "raman_active": true, "kinetic_energy": "O 95%", "motion": "stretches In–O"}, {"frequency_cm-1": 532, "symmetry": "B2", "relative_intensity": null, "raman_active": true, "kinetic_energy": "O 93%", "motion": "stretches In–O"}, {"frequency_cm-1": 539, "symmetry": "E (⊥ c)", "relative_intensity": 100, "raman_active": true, "kinetic_energy": "O 92%", "motion": "stretches In–O"}, {"frequency_cm-1": 540, "symmetry": "A1", "relative_intensity": null, "raman_active": true, "kinetic_energy": "O 94%", "motion": "stretches In–O"}, {"frequency_cm-1": 552, "symmetry": "E (⊥ c)", "relative_intensity": 0, "raman_active": true, "kinetic_energy": "O 96%", "motion": "stretches In–O"}, {"frequency_cm-1": 553, "symmetry": "A2 (∥ c)", "relative_intensity": 26, "raman_active": false, "kinetic_energy": "O 91%", "motion": "stretches In–O"}, {"frequency_cm-1": 574, "symmetry": "B1", "relative_intensity": null, "raman_active": true, "kinetic_energy": "O 96%", "motion": "stretches In–O"}, {"frequency_cm-1": 624, "symmetry": "E (⊥ c)", "relative_intensity": 1, "raman_active": true, "kinetic_energy": "O 96%", "motion": "stretches In–O"}, {"frequency_cm-1": 650, "symmetry": "B2", "relative_intensity": null, "raman_active": true, "kinetic_energy": "O 99%", "motion": "stretches In–O"}, {"frequency_cm-1": 651, "symmetry": "E (⊥ c)", "relative_intensity": 5, "raman_active": true, "kinetic_energy": "O 94%", "motion": "stretches In–O"}, {"frequency_cm-1": 667, "symmetry": "A1", "relative_intensity": null, "raman_active": true, "kinetic_energy": "O 100%", "motion": "stretches In–O"}]}, "ground_state": {"method": "r²SCAN", "program": "dft", "energy_above_hull_meV_per_atom": 27, "magnetic_order": "none"}, "notes_on_the_results": {"notes": ["The second strongest line, at 382 cm⁻¹, is 92% as strong as the strongest, so a small error could make them change places.", "The Born charges, as means over directions and each element's atoms, are 2.12 for Mg, 3.16 for In and −2.11 for O. A line's dipole needn't follow from the mean Born charges, since their principal values run from −2.65 to −1.73 for O."]}, "run_times": {"this_property": ["r²SCAN DFPT Γ-point phonons, permittivity and Born charges with their ground state (28 atoms, 75 k-points, further k-points of its own for the field's response): 3.3 min on 16 vCPUs (AMD EPYC)."]}}